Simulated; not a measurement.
{"material": "amorphous Ti₆₅Zr₃₅ oxide", "nominal_atomic_percent": {"O": 66.67, "Ti": 21.67, "Zr": 11.67}, "how_its_cells_were_made": "The learned potential PET-MAD-S 1.6 cooled 6 melts of about 102 atoms (starting temperature 3200 to 4000 K) at 70 to 87 K/ps, with its pressure corrected to DFT's, to 45% of their starting temperature, and then to 300 K in a few ps. VASP, in r²SCAN+rVV10 without spin, then relaxed each glass's atoms and volume at 0 K. Springs kept the hot anions from pairing. So fast a quench leaves more disorder than a real glass has, and the composition may really crystallise or unmix.", "cells": 5, "density": {"method": "The volume that VASP's r²SCAN+rVV10 gave after the learned potential's quench.", "known_error": "It was 4% from the measured density (root mean square) in 45 oxide glasses and dense films.", "g_per_cm3": 4.53}, "thermal_conductivity": {"method": "Calculated by the harmonic theory of Allen and Feldman, in r²SCAN+rVV10 without spin, by our plane-wave PAW DFT code. That relaxed each cell's atoms again at its volume, to 0.003 eV/Å, and found its force constants by perturbation theory, at 500 eV and Γ. They were interpolated to 4×4×4 wavevectors, with the long-ranged forces of the Born charges. A mode's diffusivity sums its couplings to the others by the heat flux, and we gave that sum's delta function a Gaussian's standard deviation of 1.2 meV, which is four spacings of the lower half of the modes. The modes have Bose–Einstein statistics, and the structure is frozen at every temperature. Anharmonicity, the long free paths of sound waves, any electrons' heat and a film's interfaces are left out.", "known_error": "It usually reads low, and it failed its check on films. For about 55 bulk oxide glasses at room temperature, it gave a median 0.8 of the measured value, and 0.65 to 1.1 for eight in ten. About a quarter of those were measured as diffusivities, which we multiplied by our own heat capacities. For 19 oxide and nitride films the median was 0.8 too, but that range was 0.5 to 1.6, and it predicted the changes between one laboratory's films no better than assuming none. In–Zn and In–Ga–Zn oxides read 0.45 to 0.75, and no oxide of Hf or Zr could be checked. Other temperatures are nearly unchecked, and the cold values can be much lower still, as Si₃N₄'s was at 100 K.", "numerical_tests": "In tests on three to fourteen oxide cells each, other k-points, a higher cutoff or HSE06 moved the value at 300 K by under 2%. Twice the atoms moved Al₂O₃'s by 2%, and SiO₂'s by −1 ± 8%. VASP's force constants, with our own sum, agreed within 3% in two cells.", "at_300_k_w_per_m_k": 1.13, "its_standard_error_over_the_cells": 0.02, "by_cell_at_300_k_w_per_m_k": {"1": 1.08, "2": 1.18, "3": 1.19, "4": 1.13, "5": 1.09}, "thermal_diffusivity_at_300_k_mm2_per_s": 0.431, "by_temperature_w_per_m_k": {"100 K": 0.505, "150 K": 0.744, "200 K": 0.919, "250 K": 1.04, "300 K": 1.13, "400 K": 1.24, "500 K": 1.31, "600 K": 1.35}}, "minimum_thermal_conductivity": {"method": "Cahill and Pohl's formula, for comparison, with the speeds of sound from Voigt's averages of VASP's r²SCAN+rVV10 elastic constants. For those a learned potential proposed how the ions follow a strain.", "known_error": "For about 75 oxides and nitrides, the value at 300 K was a median 1.0 times the measured one, and 0.7 to 1.6 for eight in ten. Such cells' Young's moduli average about a fifth under the measured ones, so the speeds are probably a tenth low.", "longitudinal_and_transverse_speeds_km_per_s": [6.38, 3.29], "at_300_k_w_per_m_k": 1.2, "at_high_temperature_w_per_m_k": 1.4}, "thermodynamics": {"method": "Our harmonic sums over the same r²SCAN+rVV10 modes of our DFT code, at constant volume.", "known_error": "They weren't checked against measurements. They leave out anharmonicity, expansion, the glass transition and the configurational entropy.", "heat_capacity_j_per_g_k": {"100 K": 0.211, "150 K": 0.342, "200 K": 0.446, "250 K": 0.523, "300 K": 0.58, "400 K": 0.654, "500 K": 0.695, "600 K": 0.721}, "vibrational_entropy_at_300_k_j_per_k_and_mole_of_atoms": 17.6, "zero_point_energy_mev_per_atom": 72.6}, "vibrations": {"method": "Our sums over the same harmonic r²SCAN+rVV10 modes and Allen–Feldman diffusivities of our DFT code, with the cells pooled. A participation ratio is 1 where all atoms share a mode's energy equally.", "known_error": "They weren't checked against measurements. In four cells of various glasses, VASP's wavenumbers agreed within about 5 cm⁻¹ (root mean square). So small a cell describes the lowest band poorly, and overstates a localised mode's participation ratio.", "columns": ["per cent of the modes", "their mean diffusivity in mm²/s", "per cent of the conductivity at 300 K", "their mean participation ratio at Γ", "per cent of the infrared intensity at Γ, by the Born charges of every cell"], "by_wavenumber_per_cm": {"0 to 50": [0.8, 1.463, 3.6, 0.24, 0.1], "50 to 100": [4.4, 0.691, 9.5, 0.28, 0.8], "100 to 150": [7.4, 0.542, 12.2, 0.35, 1.7], "150 to 200": [8.8, 0.493, 12.8, 0.41, 3.4], "200 to 250": [9.1, 0.453, 11.7, 0.45, 7.2], "250 to 300": [8.9, 0.43, 10.4, 0.47, 9.8], "300 to 350": [8.3, 0.403, 8.7, 0.48, 10.9], "350 to 400": [8.0, 0.371, 7.2, 0.45, 10.9], "400 to 450": [7.8, 0.345, 6.1, 0.44, 11.9], "450 to 500": [7.4, 0.31, 4.8, 0.4, 10.0], "500 to 550": [6.5, 0.3, 3.7, 0.37, 9.4], "550 to 600": [5.4, 0.289, 2.7, 0.34, 6.2], "600 to 650": [4.3, 0.286, 1.9, 0.3, 6.2], "650 to 700": [2.9, 0.32, 1.3, 0.31, 2.6], "700 to 750": [2.6, 0.339, 1.1, 0.31, 2.6], "750 to 800": [2.9, 0.334, 1.1, 0.25, 2.3], "800 to 850": [2.4, 0.312, 0.7, 0.2, 1.9], "850 to 900": [1.4, 0.228, 0.3, 0.12, 1.1], "900 to 950": [0.6, 0.218, 0.1, 0.03, 0.8], "950 to 1000": [0.2, 0.091, 0.0, 0.03, 0.2]}}, "dielectric_response": {"method": "Perturbation theory in r²SCAN+rVV10 by our DFT code, on a shifted 2×2×2 mesh, with the ions' part from the harmonic modes at Γ. One soft mode can dominate that part in a cell, so these are medians over every cell.", "known_error": "These weren't themselves checked against measurements. In 356 oxide cells both constants were a median 2% above those of a method in VASP, whose static constant erred by about 25% against measured oxides. That one was 1.6 to 1.8 times too high for five of nine films with much La or Zr, and only 0.4 to 0.6 of the four highest measured constants, those of Nb₂O₅, SrTa₂O₆, LaLuO₃ and a bismuth borate.", "electronic_dielectric_constant": 5.35, "static_dielectric_constant": 29.9, "mean_born_charges_e": {"O": -2.62, "Ti": 5.11, "Zr": 5.5}}, "notes_on_the_results": {"remarks": ["One melt gave no relaxation. The relaxation stalled."]}, "run_times": ["r²SCAN+rVV10 relaxation, perturbation theory with a field and Allen–Feldman sums in our DFT code, 5 runs (99 to 102 atoms): 528 to 664 s each on 16 vCPUs (AMD EPYC)."]}